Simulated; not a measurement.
{"formula": "Ba9La2S12", "space_group": "C2/m", "property": "surface energy and band edges", "of": {"face": "(1 1 0)", "termination": "S, with Ba at 0.28 Å, S at 0.57 Å, Ba at 0.87 Å, S at 1.14 Å and Ba at 1.34 Å beneath it as cut"}, "method": {"name": "r²SCAN+rVV10 on a slab, with HSE06 for the band edges that are marked so", "program": "dft", "known_error": "In our tests on ten faces, ionisation energies were on average 0.4 eV off in HSE06 and 0.8 in r²SCAN, and up to 1.1 and 1.7 too low (MgO), and seven faces' affinities 0.3 and 0.4 eV off on average, and up to 0.9 and 1.2; the surface energy is untested."}, "notes": ["The band edges are the crystal's own, and leave out the face's states in the gap.", "The cut breaks 10.6 Ba–S (3.14 to 3.25 Å) and 1.8 La–S (2.95 Å) bonds per nm², for the two new faces together.", "The slab is bare and stoichiometric. A learned potential (PET-OMat) chose its cut and starting positions, from which r²SCAN+rVV10 relaxed it, with its middle held. A reconstruction may have been missed.", "The remaining notes are on the crystal's structure and ground state.", "The gap in r²SCAN+rVV10 is typically 20 to 30% too narrow, by our tests."], "structure": {"cell": {"a": 7.716, "b": 13.362, "c": 14.67, "beta": 100.1}, "sites": [["Ba", "2a", 0, 0, 0], ["Ba", "4g", 0, 0.3305, 0], ["Ba", "4i", 0.2591, 0, 0.741], ["Ba", "8j", 0.2406, 0.3395, 0.7407], ["La", "4h", 0, 0.1667, 0.5], ["S", "4i", 0.0972, 0, 0.3874], ["S", "4i", 0.3757, 0, 0.1253], ["S", "8j", 0.123, 0.1664, 0.8685], ["S", "8j", 0.1451, 0.3173, 0.3874]], "relaxed_in": "r²SCAN+rVV10", "starting_structure": "a calculated one from the Materials Project", "slab": {"atoms": 69, "thickness_A": 19.8, "surface_cell": {"a": 7.71, "b": 14.67, "gamma": 95.0}}}, "values": {"surface_energy_J_per_m2": 0.7, "ionisation_energy_eV": 4.86, "electron_affinity_eV": 2.29, "ionisation_energy_hse06_eV": 5.2, "electron_affinity_hse06_eV": 2.05, "gap_at_face_eV": 2.23, "filled_surface_states_above_valence_top_eV": 0.34, "tensile_surface_stress_averaged_over_directions_N_per_m": 0.2, "outer_atoms_move_out_from_slab_middle_A": {"S": -0.3}}, "ground_state": {"method": "r²SCAN+rVV10", "program": "dft", "energy_above_hull_meV_per_atom": 51, "magnetic_order": "none"}, "run_times": {"this_property": ["The learned potential PET-OMat, first guess at the structure, which DFT may not use (23 atoms): 7 s on 4 vCPUs (Intel Xeon).", "The learned potential PET-OMat, screening and relaxations of candidate slabs, 3 runs (at most 128 atoms): from 83 s (1 face) to 5.8 min (19 faces) on 16 vCPUs, summing to 9.0 min.", "r²SCAN+rVV10 relaxation in a fixed cell, 6 runs (cell with vacuum): from 37 s (46 atoms, 6 k-points, 4 steps) to 79 s (138 atoms, 2 k-points, 5 steps) on 16 vCPUs (AMD EPYC), summing to 5.2 min.", "r²SCAN+rVV10 single point, 12 runs: from 12 s (23 atoms, 32 k-points) to 71 s (138 atoms, 4 k-points, cell with vacuum) on 16 vCPUs, summing to 6.5 min.", "r²SCAN+rVV10 single point with band energies, 3 runs (cell with vacuum): from 2.0 min (69 atoms, 6 k-points, bands at 17 k-points) to 3.7 min (138 atoms, 4 k-points, bands at 12 k-points) on 16 vCPUs (AMD EPYC), summing to 8.9 min.", "r²SCAN+rVV10 single point with band energies, 2 runs (23 atoms, 12 k-points, bands at 1 k-point): 21 to 23 s each on 4 vCPUs (Intel Xeon).", "HSE06 single point with band energies (23 atoms, 12 k-points, bands at 2 k-points): 30 s on 32 vCPUs (Intel Xeon).", "HSE06 single point, 3 runs (cell with vacuum): from 62 s (46 atoms, 2 k-points) to 3.9 min (92 atoms, 1 k-point) on 16 vCPUs, summing to 6.1 min.", "Together these used 9.9 vCPU-hours.", "These runs were for 3 cuts of its faces together."]}}